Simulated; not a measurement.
{"material": "Nb(110) on LiGaO₂(010) (β-NaFeO₂ structure)", "family": "metal films on ceramics with which they would react", "design": {"metal": "Nb(110)", "substrate": "LiGaO2(010)"}, "interface": "Nb(110) on LiGaO₂(010) (β-NaFeO₂ structure)", "metal_structure": "bcc", "model": "A clean film on a clean face, at 0 K. It is strained to a common cell with at least six of its atoms to a layer, and never to a smaller one or a multiple of that, even where the two lattices match, so it usually meets the face at many different sites. The work of adhesion is the work to part them, or twice the metal's surface energy if that is less. The contact angle follows from it by the Young–Dupré equation.", "method": "r²SCAN+rVV10 with PAW at 450 eV, in the DFT code. The learned potential PET-MAD searched for the face's reconstruction and the film's placing, and DFT relaxed the lowest that it found, with the ceramic's lower half held and the film's outer layers rigid. There is no dipole correction. Each material's crystal and surface energy, and an insulator's band edges, were calculated once beforehand, and aren't among this design's timed runs.", "check_against_measurements": {"summary": "This method failed its check. On 45 pairs that would react, changes in the work of adhesion were 1.3 J/m² from those of liquid drops, mostly read at second hand, where 0.45 was allowed and predicting none gives 0.94. Under half of the large changes had the right sign. The drops' works were divided by 0.78, for temperature. A real drop lies on the products of its reaction, while this film lies on the unreacted crystal. The angle was not scored, and the height and any barrier are unchecked.", "properties": {}}, "warnings": ["A barrier below about 1 eV may be no barrier at all, since r²SCAN's Fermi level stops near its own conduction edge, which lies up to 0.8 eV below HSE06's."], "work_of_adhesion_J_per_m2": 2.17, "work_to_part_J_per_m2": 2.17, "work_to_part_before_sides_relax_J_per_m2": 4.14, "work_to_part_by_PET_MAD_J_per_m2": 1.9, "given_back_as_sides_relax_J_per_m2": {"film": 0.43, "ceramic": 1.54}, "contact_angle_degrees": 97, "metal_surface_energy_J_per_m2": 2.48, "ceramic_surface_energy_mean_of_both_faces_J_per_m2": 1.57, "first_layer_above_highest_ceramic_atom_angstrom": 1.84, "first_layer_to_nearest_ceramic_atom": {"Nb–O": {"least_angstrom": 2.03, "mean_angstrom": 2.59, "film_atoms": 11, "film_atoms_near_the_least": 7, "near_means_within_angstrom": 0.35}, "Nb–Ga": {"least_angstrom": 2.54, "mean_angstrom": 3.01, "film_atoms": 11, "film_atoms_near_the_least": 5, "near_means_within_angstrom": 0.35}, "Nb–Li": {"least_angstrom": 2.76, "mean_angstrom": 3.21, "film_atoms": 11, "film_atoms_near_the_least": 6, "near_means_within_angstrom": 0.35}}, "in_the_top_angstrom_of_a_cell_of_the_bare_face": "2 O, 1 Li and 1 Ga", "area_angstrom2": 80.4, "film_principal_strains": [-0.0168, -0.0322], "angle_as_laid_between_film_shortest_in_plane_bond_and_face_shortest_repeat_degrees": 10.2, "k_mesh": [5, 2, 1], "electron_barrier_with_HSE06_edges_eV": 0.83, "ceramic_HSE06_gap_on_its_mesh_eV": 5.12, "barrier_range_over_the_middle_atoms_eV": 0.54, "barrier_definition": "The bulk's HSE06 conduction edge, lined up on the electrostatic potential at the slab's middle atoms, less the slab's r²SCAN+rVV10 Fermi level. The range is the span of those atoms' line-ups. That span is between single sites of a thin, relaxed slab, and isn't the mean's error. In 173 test designs the innermost atoms alone moved the mean by at most about 0.25 eV.", "bulk_HSE06_and_r2SCAN_edges_seconds_on_16_CPUs": 58, "crystals": ["LiGaO₂ is indexed in Pna21, with a = 5.373 Å, b = 6.331 Å, c = 4.986 Å, as DFT relaxed it. It started from the Crystallography Open Database's entry 1526802, which PET-MAD relaxed first."], "structure_relaxed_by_PET_MAD": {"cell_angstrom": [[0.0, 5.373, 0.0], [-14.959, 0.0, 0.0], [0.0, 0.0, 31.648]], "elements": ["O", "O", "O", "Ga", "Ga", "Ga", "Li", "Li", "Li", "O", "O", "O", "O", "O", "O", "Li", "Li", "Li", "Ga", "Ga", "Ga", "O", "O", "O", "O", "O", "O", "Ga", "Ga", "Ga", "Li", "Li", "Li", "O", "O", "O", "O", "O", "O", "Li", "Li", "Li", "Ga", "Ga", "Ga", "O", "O", "O", "O", "O", "O", "Ga", "Ga", "Ga", "Li", "Li", "Li", "O", "O", "O", "O", "O", "O", "Li", "Li", "Li", "Ga", "Ga", "Ga", "O", "O", "O", "O", "O", "O", "Ga", "Ga", "Ga", "Li", "Li", "Li", "O", "O", "O", "O", "O", "O", "Li", "Li", "Li", "Ga", "Ga", "Ga", "O", "O", "O", "Nb", "Nb", "Nb", "Nb", "Nb", "Nb", "Nb", "Nb", "Nb", "Nb", "Nb", "Nb", "Nb", "Nb", "Nb", "Nb", "Nb", "Nb", "Nb", "Nb", "Nb", "Nb", "Nb", "Nb", "Nb", "Nb", "Nb", "Nb", "Nb", "Nb", "Nb", "Nb", "Nb", "Nb", "Nb", "Nb", "Nb", "Nb", "Nb", "Nb", "Nb", "Nb", "Nb", "Nb"], "positions_angstrom": [[-9.324, 4.988, 5.5], [-4.338, 4.988, 5.5], [-14.31, 4.988, 5.5], [-10.028, 3.453, 5.855], [-5.042, 3.453, 5.855], [-0.056, 3.453, 5.855], [-7.501, 4.929, 5.558], [-2.515, 4.929, 5.558], [-12.487, 4.929, 5.558], [-6.789, 3.11, 5.654], [-1.803, 3.11, 5.654], [-11.775, 3.11, 5.654], [-9.296, 2.325, 7.083], [-4.309, 2.325, 7.083], [-14.282, 2.325, 7.083], [-9.912, 0.525, 7.061], [-4.926, 0.525, 7.061], [-14.899, 0.525, 7.061], [-7.447, 2.236, 7.132], [-2.461, 2.236, 7.132], [-12.434, 2.236, 7.132], [-6.891, 0.49, 7.204], [-1.905, 0.49, 7.204], [-11.877, 0.49, 7.204], [-6.894, 3.174, 8.642], [-1.908, 3.174, 8.642], [-11.88, 3.174, 8.642], [-7.452, 4.931, 8.702], [-2.466, 4.931, 8.702], [-12.438, 4.931, 8.702], [-9.921, 3.132, 8.771], [-4.935, 3.132, 8.771], [-14.908, 3.132, 8.771], [-9.304, 5.002, 8.779], [-4.318, 5.002, 8.779], [-14.29, 5.002, 8.779], [-6.808, 0.38, 10.229], [-1.822, 0.38, 10.229], [-11.794, 0.38, 10.229], [-7.429, 2.248, 10.294], [-2.443, 2.248, 10.294], [-12.416, 2.248, 10.294], [-9.943, 0.447, 10.305], [-4.957, 0.447, 10.305], [-14.93, 0.447, 10.305], [-9.393, 2.203, 10.372], [-4.407, 2.203, 10.372], [-14.379, 2.203, 10.372], [-9.379, 4.909, 11.835], [-4.454, 4.887, 11.847], [-14.378, 4.898, 11.824], [-9.908, 3.141, 11.884], [-4.982, 3.119, 11.879], [-14.931, 3.144, 11.852], [-7.426, 4.958, 11.918], [-2.474, 4.898, 11.804], [-12.412, 4.95, 11.867], [-6.832, 3.068, 12.026], [-1.83, 3.067, 11.9], [-11.764, 3.096, 11.972], [-9.308, 2.338, 13.464], [-4.358, 2.263, 13.412], [-14.285, 2.318, 13.382], [-9.915, 0.454, 13.468], [-4.986, 0.402, 13.539], [-14.912, 0.467, 13.433], [-7.459, 2.293, 13.567], [-2.519, 2.174, 13.336], [-12.439, 2.282, 13.463], [-6.902, 0.541, 13.801], [-1.917, 0.442, 13.456], [-11.892, 0.521, 13.562], [-6.906, 3.206, 15.119], [-1.914, 3.095, 14.813], [-11.98, 3.22, 15.027], [-7.437, 4.968, 15.291], [-2.462, 4.817, 14.874], [-12.494, 4.988, 15.04], [-10.007, 3.114, 15.137], [-4.915, 2.964, 15.237], [-14.958, 3.142, 14.969], [-9.308, 4.988, 15.139], [-4.297, 4.871, 15.162], [-14.342, 5.014, 15.129], [-7.17, 0.348, 17.081], [-1.93, 0.162, 16.529], [-11.858, 0.59, 16.518], [-7.633, 2.207, 16.502], [-1.93, 2.118, 16.342], [-12.78, 2.316, 16.521], [-9.974, 0.297, 16.689], [-4.239, -0.037, 16.951], [0.049, 0.222, 16.799], [-9.448, 2.203, 16.959], [-4.329, 1.898, 17.054], [-14.9, 2.209, 16.672], [-3.208, 7.484, 18.855], [-1.874, 4.942, 18.744], [-0.294, 7.88, 18.632], [-5.867, 6.942, 18.694], [-4.572, 4.415, 19.322], [-8.642, 6.448, 18.815], [-7.209, 4.121, 18.757], [-11.65, 5.833, 18.732], [-9.916, 8.812, 18.666], [-14.153, 5.327, 19.322], [-12.597, 8.384, 19.354], [-2.532, 8.861, 21.376], [-1.19, 6.416, 21.327], [0.151, 3.925, 21.44], [-5.301, 8.296, 21.4], [-3.868, 5.948, 21.364], [-7.99, 7.89, 21.244], [-6.646, 5.445, 21.3], [-10.608, 7.353, 21.302], [-9.29, 4.935, 21.263], [-13.399, 6.891, 21.457], [-11.984, 4.469, 21.451], [-3.208, 7.377, 23.818], [-1.849, 4.935, 23.818], [-0.489, 7.866, 23.818], [-5.928, 6.889, 23.818], [-4.568, 4.446, 23.818], [-8.648, 6.4, 23.818], [-7.288, 3.958, 23.818], [-11.368, 5.912, 23.818], [-10.008, 8.842, 23.818], [-14.088, 5.423, 23.818], [-12.728, 8.354, 23.818], [-2.529, 8.842, 26.148], [-1.169, 6.4, 26.148], [0.191, 3.958, 26.148], [-5.248, 8.354, 26.148], [-3.888, 5.912, 26.148], [-7.968, 7.866, 26.148], [-6.608, 5.423, 26.148], [-10.688, 7.377, 26.148], [-9.328, 4.935, 26.148], [-13.408, 6.889, 26.148], [-12.048, 4.446, 26.148]]}, "structure_relaxed_by_DFT": {"cell_angstrom": [[0.0, 5.373, 0.0], [-14.959, 0.0, 0.0], [0.0, 0.0, 31.648]], "elements": ["O", "O", "O", "Ga", "Ga", "Ga", "Li", "Li", "Li", "O", "O", "O", "O", "O", "O", "Li", "Li", "Li", "Ga", "Ga", "Ga", "O", "O", "O", "O", "O", "O", "Ga", "Ga", "Ga", "Li", "Li", "Li", "O", "O", "O", "O", "O", "O", "Li", "Li", "Li", "Ga", "Ga", "Ga", "O", "O", "O", "O", "O", "O", "Ga", "Ga", "Ga", "Li", "Li", "Li", "O", "O", "O", "O", "O", "O", "Li", "Li", "Li", "Ga", "Ga", "Ga", "O", "O", "O", "O", "O", "O", "Ga", "Ga", "Ga", "Li", "Li", "Li", "O", "O", "O", "O", "O", "O", "Li", "Li", "Li", "Ga", "Ga", "Ga", "O", "O", "O", "Nb", "Nb", "Nb", "Nb", "Nb", "Nb", "Nb", "Nb", "Nb", "Nb", "Nb", "Nb", "Nb", "Nb", "Nb", "Nb", "Nb", "Nb", "Nb", "Nb", "Nb", "Nb", "Nb", "Nb", "Nb", "Nb", "Nb", "Nb", "Nb", "Nb", "Nb", "Nb", "Nb", "Nb", "Nb", "Nb", "Nb", "Nb", "Nb", "Nb", "Nb", "Nb", "Nb", "Nb"], "positions_angstrom": [[-9.324, 4.988, 5.5], [-4.338, 4.988, 5.5], [-14.31, 4.988, 5.5], [-10.028, 3.453, 5.855], [-5.042, 3.453, 5.855], [-0.056, 3.453, 5.855], [-7.501, 4.929, 5.558], [-2.515, 4.929, 5.558], [-12.487, 4.929, 5.558], [-6.789, 3.11, 5.654], [-1.803, 3.11, 5.654], [-11.775, 3.11, 5.654], [-9.296, 2.325, 7.083], [-4.309, 2.325, 7.083], [-14.282, 2.325, 7.083], [-9.912, 0.525, 7.061], [-4.926, 0.525, 7.061], [-14.899, 0.525, 7.061], [-7.447, 2.236, 7.132], [-2.461, 2.236, 7.132], [-12.434, 2.236, 7.132], [-6.891, 0.49, 7.204], [-1.905, 0.49, 7.204], [-11.877, 0.49, 7.204], [-6.894, 3.174, 8.642], [-1.908, 3.174, 8.642], [-11.88, 3.174, 8.642], [-7.452, 4.931, 8.702], [-2.466, 4.931, 8.702], [-12.438, 4.931, 8.702], [-9.921, 3.132, 8.771], [-4.935, 3.132, 8.771], [-14.908, 3.132, 8.771], [-9.304, 5.002, 8.779], [-4.318, 5.002, 8.779], [-14.29, 5.002, 8.779], [-6.808, 0.38, 10.229], [-1.822, 0.38, 10.229], [-11.794, 0.38, 10.229], [-7.429, 2.248, 10.294], [-2.443, 2.248, 10.294], [-12.416, 2.248, 10.294], [-9.943, 0.447, 10.305], [-4.957, 0.447, 10.305], [-14.93, 0.447, 10.305], [-9.393, 2.203, 10.372], [-4.407, 2.203, 10.372], [-14.379, 2.203, 10.372], [-9.379, 4.9, 11.816], [-4.448, 4.875, 11.822], [-14.369, 4.89, 11.802], [-9.916, 3.136, 11.895], [-4.991, 3.115, 11.888], [-14.934, 3.143, 11.86], [-7.426, 4.96, 11.954], [-2.473, 4.886, 11.811], [-12.406, 4.944, 11.889], [-6.839, 3.054, 12.006], [-1.83, 3.056, 11.877], [-11.769, 3.08, 11.958], [-9.312, 2.323, 13.45], [-4.353, 2.24, 13.385], [-14.281, 2.311, 13.366], [-9.918, 0.437, 13.478], [-4.991, 0.391, 13.532], [-14.901, 0.463, 13.436], [-7.462, 2.277, 13.56], [-2.514, 2.151, 13.321], [-12.433, 2.265, 13.466], [-6.906, 0.527, 13.773], [-1.904, 0.426, 13.418], [-11.891, 0.506, 13.555], [-6.895, 3.198, 15.08], [-1.907, 3.083, 14.773], [-11.971, 3.209, 15.006], [-7.435, 4.956, 15.286], [-2.465, 4.806, 14.849], [-12.492, 4.975, 15.057], [-10.01, 3.081, 15.182], [-4.911, 2.945, 15.258], [-14.956, 3.15, 14.963], [-9.299, 4.972, 15.104], [-4.3, 4.86, 15.082], [-14.337, 5.018, 15.087], [-7.157, 0.35, 17.036], [-1.923, 0.153, 16.472], [-11.837, 0.581, 16.504], [-7.607, 2.213, 16.481], [-1.964, 2.092, 16.297], [-12.794, 2.275, 16.487], [-9.961, 0.256, 16.679], [-4.3, -0.066, 16.888], [0.025, 0.245, 16.747], [-9.438, 2.181, 16.96], [-4.289, 1.849, 17.032], [-14.898, 2.218, 16.619], [-3.174, 7.484, 18.849], [-1.853, 4.957, 18.734], [-0.296, 7.885, 18.594], [-5.862, 6.947, 18.681], [-4.55, 4.368, 19.233], [-8.611, 6.452, 18.789], [-7.191, 4.089, 18.774], [-11.575, 5.904, 18.779], [-9.894, 8.831, 18.687], [-14.152, 5.324, 19.224], [-12.61, 8.409, 19.301], [-2.512, 8.868, 21.338], [-1.175, 6.425, 21.272], [0.182, 3.937, 21.389], [-5.25, 8.304, 21.369], [-3.855, 5.95, 21.32], [-7.95, 7.905, 21.232], [-6.604, 5.457, 21.241], [-10.594, 7.362, 21.28], [-9.264, 4.934, 21.24], [-13.369, 6.896, 21.4], [-11.977, 4.483, 21.385], [-3.185, 7.388, 23.726], [-1.825, 4.946, 23.726], [-0.465, 7.877, 23.726], [-5.905, 6.9, 23.726], [-4.545, 4.458, 23.726], [-8.625, 6.412, 23.726], [-7.265, 3.969, 23.726], [-11.344, 5.923, 23.726], [-9.985, 8.854, 23.726], [-14.064, 5.435, 23.726], [-12.704, 8.365, 23.726], [-2.505, 8.854, 26.057], [-1.145, 6.412, 26.057], [0.215, 3.969, 26.057], [-5.225, 8.365, 26.057], [-3.865, 5.923, 26.057], [-7.945, 7.877, 26.057], [-6.585, 5.435, 26.057], [-10.665, 7.388, 26.057], [-9.305, 4.946, 26.057], [-13.384, 6.9, 26.057], [-12.024, 4.458, 26.057]]}, "notes_on_the_results": {"warnings": ["The ceramic's top, from which the height is taken, is at its highest O, and 0.35 Å above the bare face's. Of the atoms in its outer 1 Å, 3 of 6 O have risen by 0.27 to 0.51 Å, 3 of 3 Ga have risen by 0.35 to 0.56 Å and 3 of 3 Li have sunk by 0.14 to 0.33 Å. The rest have kept their heights within 0.1 Å.", "By PET-MAD's energies of known phases, these two would react, by 0.41 eV an atom. This is their contact before any new phase has grown."]}, "run_times": ["search of a film's placings with PET-MAD (140 atoms): 222 s on 16 vCPUs (AMD EPYC).", "r²SCAN+rVV10 relaxation of a slab, 5 runs (44 to 140 atoms): 40 to 1,010 s each on 16 vCPUs (Intel Xeon).", "r²SCAN+rVV10 levels of a slab (140 atoms): 325 s on 16 vCPUs (Intel Xeon)."]}